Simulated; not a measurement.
{"formula": "CsRbFeF6", "space_group": "I-4m2", "property": "Bader charges", "method": {"name": "r²SCAN+U (U = 2.5 eV on Fe), with Bader's analysis of the density", "program": "our DFT code", "known_error": "In our tests on over 100 crystals, our DFT code's and VASP's mean charges of an element differed by 0.01 e in the median, and by about 0.3 e at most, in perchlorates, where our DFT code's match a calculation with all the electrons."}, "notes": ["Sites are numbered by element in the order of the structure's list, and are given only where an element's atoms differ by 0.05 e or more.", "A Bader charge is not an oxidation state: in a salt it's usually smaller, and in an alloy it also counts how the atoms share the space.", "Our own script averages the atoms' charges, and gives any maximum of the density on a bond between two like atoms of a non-metal or metalloid to those atoms.", "The remaining notes are on the crystal's structure and ground state.", "In our tests on five chlorides and bromides, the gap in r²SCAN with a U was up to 1.5 eV too narrow. We have tested no fluoride, whose gap may be several eV too narrow.", "r²SCAN+U can choose the wrong magnetic order, or give one to a crystal that really has none.", "With a U, an order of the d orbitals can distort a crystal far more than it really does."], "caution": "The crystal's structure or ground state is in some doubt; see the notes after the results.", "values": {"mean_charges_e": {"Cs": 0.94, "Rb": 0.93, "Fe": 2.22, "F": -0.68}, "charges_of_unlike_sites_e": {"F1": -0.61, "F2": -0.72}, "mean_basin_volumes_Å3": {"Cs": 33.0, "Rb": 27.0, "Fe": 6.2, "F": 15.9}}, "structure": {"cell": {"a": 6.358, "c": 8.325}, "sites": [["Cs", "2a", 0, 0, 0], ["Rb", "2b", 0, 0, 0.5], ["Fe", "2c", 0, 0.5, 0.25], ["F", "4f", 0, 0.5, 0.0377], ["F", "8h", 0.2093, 0.7093, 0.25]], "relaxed_in": "r²SCAN+U (U = 2.5 eV on Fe)", "starting_structure": "a guess, made by putting other elements into another crystal's structure, and relaxing or resizing it with learned potentials"}, "ground_state": {"method": "r²SCAN+U", "program": "our DFT code", "energy_above_hull_meV_per_atom": 8, "magnetic_order": "ferromagnetic", "kind_of_order_is_decided_in_this_method": false}, "notes_on_the_results": {"notes": ["The basins leave out 4% of the cell, where the density is under 0.001 electrons per bohr³.", "The remaining notes are on the crystal's structure and ground state.", "The crystal's relaxation began in space group F-43m with 9 atoms in the primitive cell, and didn't keep that symmetry.", "The magnetic order is undecided, since the lowest states are too close to rank with confidence.", "The gap depends on the order: in r²SCAN+U and on the same k-points, another state, with opposed spins and no net moment, has a gap that is 0.17 eV wider."]}, "run_times": {"this_property": ["Our DFT code, r²SCAN+U single point with Bader charges (9 atoms, 6×6×6 k-mesh, spin-polarised): 68 s on 4 vCPUs (Intel Xeon)."]}}